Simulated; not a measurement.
{"property": "adsorption energy", "adsorbate": "SiMe3(NHSiMe3)", "adsorbate_name": "hexamethyldisilazane", "adsorbate_formula": "C6H19NSi2", "surface": "bare NiSi(010), in the setting Pnma, whose b is the shortest axis", "series": ["Adsorption of trimethylsilyl compounds, Me3SiX, on bare NiSi(010), in the setting Pnma, whose b is the shortest axis, changing the group X", "Adsorption of SiMe3(NHSiMe3) on bare silicides and aluminides, changing the compound"], "definition": "The energy of the slab with one adsorbate, less those of the relaxed clean slab and the free adsorbate, so that a negative one means binding. It has no zero-point, thermal or spin–orbit term.", "method": "Plane-wave PAW DFT, with a dipole correction and Gaussian smearing of 0.2 eV, extrapolated to none. r²SCAN+rVV10 relaxed the slabs at a cutoff of 570 eV with a shifted 2×2 mesh. rev-vdW-DF2 and vdW-DF2 each relaxed the lowest structure and its references again, with no search of its own (so a looser form may be lower in it) and with the slab scaled to its own lattice, at 510 eV (570 for vdW-DF2). The free adsorbate is in a box, at Γ with 0.01 eV of smearing, relaxed from a conformer that the learned potential OrbMol chose. The DFT code's cutoffs are the middle of a smooth edge, and its single points have its search for lower electronic states. The slab's runs have no spin.", "slab": "The slab was cut from the bulk crystal, with 5 atomic layers. The lowest 2 are held at the bulk's places. Its pattern was then repeated in a wider cell. Its cell has 80 Ni and 80 Si, and one adsorbate on one side, which is 0.44 per nm².", "search": "The learned potential PET-MAD with D3 and another learned potential proposed poses from 240 starts and 48 further moves. DFT took a few steps in 13 trials, and went on to relax 6. The search was for the whole molecule, and didn't look for its reactions, whose products may lie much lower. Starts were put in contact, so a barrier may lie between the gas and a structure here.", "known_errors": "This sort of face wasn't checked against measurements. On others r²SCAN+rVV10 mostly bound small adsorbates too strongly, with mean errors of 23% for atoms, radicals and CO on bare metals, 31% for other molecules there and 41% on bare conducting compounds. Against the RPA on its own structures, on Cu, Ru, Mo and TiN, r²SCAN+rVV10 bound molecules more strongly by 0.42 eV on average (44%, in 38 cases), and atoms and radicals by 0.45 eV (12%, in 17). rev-vdW-DF2 did so by 21% and 13%. In 70 random cases, two searches that were at least as thorough as this one differed by over 0.05 eV in five (by up to 1.2 eV, or about 50%), and in a sixth only one of them found a minimum with the molecule whole. So a lower structure is missed in a few per cent or more. In 25 cases, 1.3 to 2 times the area moved the energy by 0.02 eV on average (1%), and 0.19 at most. On ten metallic faces two more held layers moved CO's and O's energies by 0.06 eV on average (2%), and by 0.13 at most.", "notes": ["This five-layer slab takes a (1×2) distortion of up to 0.5 Å, which is calculated and not a measured one, and an adsorbate can change it.", "The energies here count from a higher, metastable form."], "adsorption_energy_eV": {"r²SCAN+rVV10": -0.94, "rev-vdW-DF2": -0.75, "vdW-DF2": -0.55}, "agreement": "The 3 functionals agree on the sign. They span 0.39 eV, or 41% of r²SCAN+rVV10's value.", "lower_product_from_another_start": {"about": "So in r²SCAN+rVV10 the whole adsorbate is at best metastable. The barrier to this wasn't calculated and may be high, and other products may lie lower.", "binding": "It is split into C3H9Si (bonded to the surface's Si) and C3H10NSi (bonded to the surface's Si). Within the adsorbate 1 Si–N bond opened.", "energy_from_the_same_zero_eV": {"r²SCAN+rVV10": -2.1, "rev-vdW-DF2": -1.8, "vdW-DF2": -1.16}}, "log10_of_the_desorption_rate_per_s": {"about": "Only an estimate, which takes the binding energy for the barrier. Its prefactor of 1e16 per second is assumed, and could be off by two or three powers of ten. Each 0.1 eV of error in the energy is about another, and r²SCAN+rVV10 mostly binds too strongly, so the true rate is probably higher, and may lie outside the range. A reaction may come first.", "150 °C": {"r²SCAN+rVV10": 5, "range_over_the_functionals": [5, 9]}, "300 °C": {"r²SCAN+rVV10": 8, "range_over_the_functionals": [8, 11]}}, "in_r²SCAN+rVV10": {"geometry": {"about": "A bond here is a distance within 0.4 Å of the sum of two covalent radii, or 0.3 Å with H.", "binding": "Its N is bonded to 1 Si of the surface.", "bonds_to_the_surface": {"adsorbate N (which had bonds to 1 H and 2 Si) to surface Si": {"ang": [2.03], "bond_index_ICOBI": [0.55]}}, "height_of_its_lowest_N_over_the_outermost_Ni_and_Si_ang": 2.16, "its_most_changed_bonds_free_and_adsorbed_ang": {"Si–N": [[1.732, 1.868], [1.732, 1.861]], "Si–C": [[1.869, 1.847], [1.869, 1.855], [1.871, 1.858], [1.871, 1.862]], "N–H": [[1.01, 1.029]]}, "angles_free_and_adsorbed_deg": {"at its bonded N": [[114.5, 114.5, 131.0], [105.6, 105.8, 107.9]]}, "largest_move_in_the_slab_but_for_H_ang": {"Si": 0.24}, "shortest_distance_to_its_periodic_images_ang": 8.6}, "parts_of_the_energy_eV": {"straining_the_slab": 0.18, "straining_the_adsorbate": 0.85, "joining_the_two_in_those_shapes": -1.97}, "rVV10's_term_within_the_whole_eV": -0.77, "bader_charges_e": {"net_on_the_adsorbate's_atoms": -0.05, "at_its_closest_bonds_before_and_after": {"adsorbate N (which had bonds to 1 H and 2 Si)": [-1.99, -2.0], "surface Si": [0.27, 0.66]}}, "dipole_of_the_free_adsorbate_debye": 0.47, "work_function_clean_and_covered_eV": [4.8, 3.81], "other_relaxed_structures": [{"binding": "Its H is near enough to the surface's Ni for a long or partial bond.", "closest_bonds": ["adsorbate H (which had bonds to 1 C) to surface Ni, 2.03 Å"], "energy_from_the_same_zero_eV": -0.91}, {"binding": "Its H is near enough to the surface's Ni for a long or partial bond.", "closest_bonds": ["adsorbate H (which had bonds to 1 C) to surface Ni, 1.96 Å"], "energy_from_the_same_zero_eV": -0.87}, {"binding": "Its N is bonded to 1 Ni of the surface.", "closest_bonds": ["adsorbate N (which had bonds to 1 H and 2 Si) to surface Ni, 2.21 Å"], "energy_from_the_same_zero_eV": -0.79}], "structure": {"about": "In Å, from the slab's nearest atom, with z along the outward normal.", "cell_ang": [[15.057, 0.0, 0.0], [-1.294, 15.001, 0.0], [0.0, 0.0, 31.0]], "adsorbate": ["Si -1.59 0.73 3.18", "C -0.73 -0.65 4.09", "H -0.15 -1.23 3.37", "H -0.02 -0.18 4.77", "H -1.34 -1.34 4.67", "C -0.22 1.60 2.30", "H 0.46 0.94 1.73", "H 0.42 2.02 3.09", "H -0.54 2.42 1.66", "C -2.45 2.06 4.17", "H -3.31 1.75 4.76", "H -2.76 2.85 3.49", "H -1.72 2.51 4.86", "C -5.61 -1.45 2.54", "Si -3.83 -1.28 3.06", "C -2.91 -2.89 2.95", "C -4.04 -0.74 4.84", "N -2.90 0.01 2.07", "H -6.17 -0.52 2.63", "H -6.05 -2.16 3.26", "H -5.76 -1.89 1.55", "H -3.41 -3.58 2.25", "H -1.88 -2.79 2.62", "H -2.91 -3.38 3.93", "H -4.50 -1.60 5.33", "H -4.75 0.08 4.92", "H -3.15 -0.48 5.41", "H -3.57 0.77 1.90"], "nearest_atoms_of_the_slab": ["Ni 0.00 0.00 0.00", "Si -2.25 -0.28 0.18", "Ni -3.43 -3.74 -0.06", "Si -6.01 -0.17 -0.25", "Ni 2.26 1.36 -0.21", "Si -5.62 -4.05 -0.11", "Si -2.53 3.48 0.04", "Si 1.28 3.50 -0.15", "Ni -1.18 -2.36 -0.15", "Ni -5.38 -2.11 -1.46", "Si 2.15 -0.97 -0.10", "Ni -5.87 2.01 -0.07", "Si 0.32 1.68 -1.49", "Ni -4.05 0.17 -1.37", "Si -1.29 -4.70 -0.12", "Ni -1.96 1.63 -1.31", "Ni -0.65 3.91 -1.41", "Ni -8.20 0.57 -0.19", "Si -7.71 -1.35 -1.48", "Ni -4.62 -6.15 -0.15", "Si -4.18 2.48 -1.49", "Ni -7.52 -3.61 -1.42"]}}, "as_the_other_functionals_relaxed_it": {"rev-vdW-DF2": {"lattice_longer_by_percent": 0.9, "bond_from_its_N_to_Si_ang": 2.07}, "vdW-DF2": {"lattice_longer_by_percent": 4.0, "binding": "No atom of it is within bonding distance of the surface, and it has no ordinary hydrogen bond.", "distance_from_its_H_to_Ni_ang": 2.79, "clean_slab's_largest_move_from_r²SCAN+rVV10's_scaled_one_ang": 0.5}}, "orbital_levels_from_the_vacuum_eV": {"about": "An empty level within 1.2 eV of the vacuum is left out.", "r²SCAN+rVV10": {"free_adsorbate": {"highest_filled": -5.75}}}, "runs_below": "They are those on the slab with its adsorbate, and any that ran out of memory. The references' had like inputs, and are left out with their warnings. The first steps were stopped after six on purpose, which the DFT code can call a failure.", "run_times": ["run in the DFT code that needed more memory: 43 s on 8 vCPUs (AMD EPYC).", "relaxations with a learned potential, and not DFT (188 atoms): 31 s on one shared H100.", "search for poses with the learned potential PET-MAD-S 1.6.0 and D3 (188 atoms): 2,382 s on 16 vCPUs (AMD EPYC).", "r²SCAN+rVV10 first steps from several poses in the DFT code, 4 runs (188 atoms): 870 to 4,815 s each on 16 vCPUs (AMD EPYC, Intel Xeon).", "r²SCAN+rVV10 relaxation, 6 runs (188 atoms): 1,048 to 3,575 s each on 16 vCPUs (Intel Xeon).", "r²SCAN+rVV10 single point, 5 runs (188 atoms): 331 to 1,401 s each on 16 vCPUs (AMD EPYC, Intel Xeon).", "rev-vdW-DF2 relaxation, 2 runs (188 atoms): 938 to 2,334 s each on 16 vCPUs (AMD EPYC, Intel Xeon).", "rev-vdW-DF2 single point, 2 runs (188 atoms): 104 to 726 s each on 16 vCPUs (AMD EPYC, Intel Xeon).", "vdW-DF2 relaxation, 2 runs (188 atoms): 872 to 2,026 s each on 16 vCPUs (AMD EPYC, Intel Xeon).", "vdW-DF2 single point, 2 runs (188 atoms): 169 to 359 s each on 16 vCPUs (AMD EPYC, Intel Xeon)."]}